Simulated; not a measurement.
{"formula": "CuZn2SeO6", "space_group": "C2/c", "property": "magnetic ground state among collinear orders", "method": {"name": "r²SCAN+U (U = 3 eV on Cu)", "program": "dft", "known_error": "It can choose the wrong order, or give one to a crystal that really has none, and on three antiferromagnets of divalent Cu in our tests, r²SCAN with a U made the strongest coupling 1.3 to 1.9 times the measured one. Its competing phases and elements may have used any of our builds. Put on one zero, their energies agreed within 0.13 meV per atom in nine of ten, but about one magnetic run in fifty ended in another state."}, "notes": ["The moments are spins alone, and a site's is that within a sphere whose radius is about 0.4 of its atom's shortest bond.", "A label such as O1 counts that element's sites, in the structure's order.", "In our tests on ten oxides and oxychlorides of divalent Cu, the gap in r²SCAN with a U missed measured ones by 0.4 eV on average, and was from 1.0 too narrow to 0.4 too wide."], "caution": "Some of these results are doubtful; see the notes after them.", "values": {"magnetic_order": "antiferromagnetic", "kind_of_order_is_decided_in_this_method": true, "net_moment_μB_per_formula_unit": 0.0, "site_moments_μB": {"Cu": [0.71, -0.71], "O1": [0.06, -0.06], "O2": [0.06, -0.06]}, "list_of_orders": [{"order": "the ground state's order (spins opposed in all of the Cu–Cu pairs at 3.01 Å and half at 5.96 Å)", "energy_meV_per_magnetic_atom": -1.1}, {"order": "spins opposed in all of the Cu–Cu pairs at 3.01 Å and none at 5.96 Å", "energy_meV_per_magnetic_atom": -0.8}, {"order": "spins opposed in all of the Cu–Cu pairs at 3.01 Å and all at 5.96 Å", "energy_meV_per_magnetic_atom": -0.7}, {"order": "spins opposed in half of the Cu–Cu pairs at 3.01 Å and all at 5.96 Å", "energy_meV_per_magnetic_atom": -0.6}, {"order": "parallel spins", "energy_meV_per_magnetic_atom": 0}]}, "structure": {"cell": {"a": 9.333, "b": 8.597, "c": 5.308, "beta": 93.76}, "sites": [["Cu", "4e", 0, 0.0823, 0.25], ["Zn", "8f", 0.1782, 0.3983, 0.2871], ["Se", "4e", 0, 0.7434, 0.25], ["O", "8f", 0.0941, 0.2448, 0.0583], ["O", "8f", 0.1142, 0.0982, 0.6444], ["O", "8f", 0.1233, 0.3969, 0.6426]], "relaxed_in": "r²SCAN+U (U = 3 eV on Cu)", "starting_structure": "a calculated one from the Alexandria database"}, "ground_state": {"method": "r²SCAN+U", "program": "dft", "energy_above_hull_meV_per_atom": 63}, "notes_on_the_results": {"notes": ["By their coarse meshes of k-points, the list's energies can be several meV off.", "Spins are opposed in all of the Cu–Cu pairs at 3.01 Å. The spins form alternating (1 1 −2) layers, 2.5 Å apart.", "This is the lowest state found from 11 collinear starts. The list's distances and energies, per Cu, are from rougher runs with fewer k-points, on the structure relaxed from parallel spins. With the full k-points, and relaxed only where that promised a gain, this state lies 1.0 meV per Cu below parallel spins. Relaxing this order promised next to no gain, so its structure is the one to which the parallel start relaxed. The list leaves out further states, from −0.6 up.", "The electrons with a U may settle in several states, and this is the lowest that a search found in this cell."]}}